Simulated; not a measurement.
{"formula": "Rb2K5O2Br3", "space_group": "I4/mmm", "property": "band gap", "method": {"name": "HSE06, without phonons or spin–orbit coupling, but for the values that name the coupling", "program": "dft", "known_error": "In our tests on 150 semiconductors to which it gave 1 to 4 eV, HSE06 missed the measured gap by 0.3 eV on average, and was up to about 1 eV too narrow in ionic ones."}, "values": {"band_gap_eV": 2.15, "gap_type": "direct", "valence_top_at": "Γ", "conduction_bottom_at": "Γ", "least_direct_gap_eV": 2.15, "band_gap_with_spin_orbit_eV": 2.15}, "structure": {"cell": {"a": 5.143, "c": 27.315}, "sites": [["Rb", "4e", 0, 0, 0.1919], ["K", "2a", 0, 0, 0], ["K", "8g", 0, 0.5, 0.0932], ["O", "4e", 0, 0, 0.095], ["Br", "2b", 0, 0, 0.5], ["Br", "4e", 0, 0, 0.3205]], "relaxed_in": "r²SCAN+rVV10", "starting_structure": "a calculated one from the Alexandria database"}, "ground_state": {"method": "r²SCAN+rVV10", "program": "dft", "energy_above_hull_meV_per_atom": 0, "band_gap_eV": 1.25, "magnetic_order": "none"}, "notes_on_the_results": {"notes": ["Spin–orbit coupling doesn't change the gap in r²SCAN on this structure, and so is taken not to change HSE06's."]}, "run_times": {"this_property": ["HSE06 single point with band energies (12 atoms, 49 k-points, bands at 4 k-points): 48 s on 16 vCPUs (Intel Xeon).", "r²SCAN single point, 2 runs (12 atoms): 11 s (25 k-points) and 17 s (100 k-points) on 4 vCPUs (Intel Xeon).", "r²SCAN single point with band energies, 2 runs (12 atoms, 25 k-points): 10 s (bands at 3 k-points) and 21 s (bands at 31 k-points) on 4 vCPUs (Intel Xeon).", "r²SCAN+SOC single point with band energies (12 atoms, 25 k-points, with a search for the band edges over many further k-points): 8 s on 16 vCPUs (AMD EPYC).", "Together these used 19 vCPU-minutes.", "Of these, the runs added for a study of the band edges with spin–orbit coupling (methods run: r²SCAN, r²SCAN+SOC) used 6.1 vCPU-minutes.", "A calculation may also rest on runs that weren't added for it."]}}